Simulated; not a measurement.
{"formula": "Cd2PbSiAs4", "space_group": "I-4", "property": "relaxed structure and formation energy", "method": {"name": "r²SCAN+rVV10", "program": "dft"}, "notes": ["A learned potential took the relaxation's first steps, and DFT finished it. No distortion of lower symmetry was looked for, except any that an order of spins or orbitals brings, so the crystal may be unstable against one.", "The hull is built from a list of measured and predicted phases of these elements, in the same method. Most of those were relaxed by a learned potential and then loosely by DFT, which in a few left the potential's cell as it was.", "Without spin–orbit coupling, which lowers free atoms of Tl, Pb, Bi and Po, the cohesive energy is too high.", "A label such as Cd1 counts that element's sites, in the structure's order.", "Our list of phases has no other structure of this formula, so none was compared.", "Without spin–orbit coupling, the gap in r²SCAN+rVV10 of a compound of Pb, Bi or Po can be far wider than the real one, as it is in PbTe and Bi₂Te₃.", "With spin–orbit coupling a gap in r²SCAN+rVV10 is usually too narrow, so it needn't be nearer the real one than the gap without."], "caution": "Some of these results are doubtful; see the notes after them.", "values": {"formation_energy_eV_per_atom": -0.105, "energy_above_hull_meV_per_atom": 56, "cohesive_energy_eV_per_atom": 2.96, "band_gap_eV": 0.11, "gap_is_direct": true, "least_direct_gap_eV": 0.11, "density_g_per_cm3": 5.95, "volume_Å3_per_atom": 26.5, "magnetic_order": "none", "formation_energy_with_spin_orbit_eV_per_atom": -0.097, "band_gap_with_spin_orbit_eV": 0.0, "states_at_fermi_level_with_spin_orbit_per_eV_per_atom": null, "dimensions_of_bonding": 3, "is_polar": false, "nearest_neighbours_Å": {"Si–As": 2.36, "Cd–As": 2.63, "Pb–As": 2.71}, "neighbours": {"Cd1": "4 As at 2.63 Å [CdAs₄ tetrahedron, angles 105 to 112°]", "Cd2": "4 As at 2.67 Å [CdAs₄ tetrahedron, angles 104 to 120°]", "Pb": "4 As at 2.71 Å [PbAs₄ tetrahedron]", "Si": "4 As at 2.36 Å [SiAs₄ tetrahedron]", "As": "1 Si at 2.36 Å, 2 Cd at 2.63 and 2.67 Å and 1 Pb at 2.71 Å"}, "lowest_mixture_of_other_formulas": [{"formula": "CdSiAs2", "space_group": "I-42d", "share_of_atoms": 0.5, "formation_energy_eV_per_atom": -0.189, "structure_is_from": "the Materials Project"}, {"formula": "CdAs2", "space_group": "I4_122", "share_of_atoms": 0.188, "formation_energy_eV_per_atom": -0.132, "structure_is_from": "the Materials Project"}, {"formula": "Cd2PbAs2", "space_group": "P-3m1", "share_of_atoms": 0.156, "formation_energy_eV_per_atom": -0.166, "structure_is_by_analogy": true}, {"formula": "Pb3As2", "space_group": "R-3m", "share_of_atoms": 0.156, "formation_energy_eV_per_atom": -0.105, "structure_is_from": "Alexandria"}], "energy_above_that_mixture_meV_per_atom": 56}, "structure": {"cell": {"a": 6.029, "c": 11.663}, "sites": [["Cd", "2a", 0, 0, 0], ["Cd", "2c", 0, 0.5, 0.25], ["Pb", "2b", 0, 0, 0.5], ["Si", "2d", 0, 0.5, 0.75], ["As", "8g", 0.2231, 0.2655, 0.8636]], "relaxed_in": "r²SCAN+rVV10", "before_relaxation": {"source": "a calculated one from the Open Quantum Materials Database", "space_group": "I-4", "cell": {"a": 6.122, "c": 11.782}, "sites": [["Cd", "2a", 0, 0, 0], ["Cd", "2c", 0, 0.5, 0.25], ["Pb", "2b", 0, 0, 0.5], ["Si", "2d", 0, 0.5, 0.75], ["As", "8g", 0.2226, 0.2656, 0.8632]]}}, "notes_on_the_results": {"notes": ["The values with spin–orbit coupling rest on a further run, with no atom moved. All the others leave it out. Its states at the Fermi level have no value with spin–orbit coupling, since the mesh of k-points doesn't resolve so few.", "With a gap as narrow as this crystal's, r²SCAN+rVV10 can put the wrong valley lowest, as it does in Ge.", "Through its 4 As, each Cd shares corners with 4 Cd (Cd–As–Cd 105°), 4 Pb and 4 Si. Through its 4 As, Pb shares corners with 8 Cd and 4 Si. Through its 4 As, Si shares corners with 8 Cd and 4 Pb.", "The formation energy is relative to hcp Cd, fcc Pb, diamond Si and grey As.", "No moments survive from a start with parallel spins.", "The band gap is direct, at Γ.", "With spin–orbit coupling any gap is at most 0.01 eV."], "on_the_method": {"known_error": "On compounds with a large volume per atom in our tests, it missed measured formation enthalpies by 0.06 eV per atom and volumes by 1.7% on average. Its competing phases and elements may have used any of our builds. Put on one zero, their energies agreed within 0.13 meV per atom in nine of ten, but about one magnetic run in fifty ended in another state."}}, "run_times": {"relaxation_and_ground_state": ["The learned potential PET-MAD, first guess at the structure, which DFT may not use (8 atoms): 12 s on 4 vCPUs (AMD EPYC).", "r²SCAN+rVV10 single point, 6 runs (8 atoms): from 8 s (4×4×4 k-mesh, light settings) to 26 s (200 k-points) on 4 vCPUs (Intel Xeon), summing to 1.8 min.", "r²SCAN+rVV10 relaxation (8 atoms, 200 k-points, 5 steps): 12 s on 16 vCPUs (Intel Xeon).", "r²SCAN+rVV10 single point with band energies (8 atoms, 5×5×5 k-mesh, bands at 97 k-points): 8 s on 16 vCPUs (Intel Xeon).", "r²SCAN+rVV10 single point with band energies, 2 runs (8 atoms, 5×5×5 k-mesh, bands at 3 k-points): 13 to 15 s each on 4 vCPUs (Intel Xeon).", "r²SCAN+rVV10+SOC single point with band energies (8 atoms, 4×4×4 k-mesh, bands at 8 k-points): 9 s on 16 vCPUs (Intel Xeon).", "r²SCAN+rVV10+SOC single point with density of states (8 atoms, 5×5×5 k-mesh, 10×10×10 k-mesh for the density of states): 2.3 min on 16 vCPUs (Intel Xeon).", "Together these used 54 vCPU-minutes."]}}